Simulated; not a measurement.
{"formula": "Ni2GaSbO6", "space_group": "R3", "property": "magnetic ground state among collinear orders", "method": {"name": "r²SCAN+U (U = 2.4 eV on Ni)", "program": "dft", "known_error": "On oxides and halides with a U in our tests, it told rightly whether a magnet has a net moment or is an antiferromagnet in 158 of 184, missed measured ordered moments by 0.3 μB on average, and gave an order to 10 of 11 that really have none. Its competing phases and elements may have used one too. Put on one zero, their energies agreed within 0.13 meV per atom in nine of ten, but about one magnetic run in fifty ended in another state."}, "notes": ["The moments are spins alone, and a site's is that within a sphere whose radius is about 0.4 of its atom's shortest bond.", "A label such as Ni1 counts that element's sites, in the structure's order.", "The values with spin–orbit coupling rest on a further run, with no atom moved and the spins started along c. All the others leave it out.", "In our tests on oxides of divalent Mn or Ni, the gap in r²SCAN with a U was mostly too narrow, by up to 1.8 eV."], "caution": "Some of these results are doubtful; see the notes after them.", "structure": {"cell": {"a": 5.109, "c": 13.673}, "sites": [["Ni", "3a", 0, 0, 0], ["Ni", "3a", 0, 0, 0.4968], ["Ga", "3a", 0, 0, 0.2068], ["Sb", "3a", 0, 0, 0.7008], ["O", "9b", 0.0399, 0.6829, 0.2695], ["O", "9b", 0.0403, 0.3559, 0.7695]], "relaxed_in": "r²SCAN+U (U = 2.4 eV on Ni)", "starting_structure": "a calculated one from the Alexandria database"}, "values": {"magnetic_order": "ferrimagnetic", "kind_of_order_is_decided_in_this_method": true, "net_moment_μB_per_formula_unit": 0.0, "site_moments_μB": {"Ni1": 1.68, "Ni2": -1.68}, "with_spin_orbit": {"sizes_of_spin_moments_μB": {"Ni": 1.68}}, "without_it_on_the_same_k_points": {"sizes_of_spin_moments_μB": {"Ni": 1.68}}, "list_of_orders": [{"order": "the ground state's order (spins opposed in all of the Ni1–Ni2 pairs at 3.70 Å and all at 3.75 Å)", "energy_meV_per_magnetic_atom": -9.3}, {"order": "spins opposed in 2/3 of the Ni1–Ni2 pairs at 3.70 Å and 2/3 at 3.75 Å", "energy_meV_per_magnetic_atom": -6.1}, {"order": "spins opposed in none of the Ni1–Ni2 pairs at 3.70 Å and all at 3.75 Å", "energy_meV_per_magnetic_atom": -5.3}, {"order": "spins opposed in 1/3 of the Ni1–Ni2 pairs at 3.70 Å and 2/3 at 3.75 Å", "energy_meV_per_magnetic_atom": -4.9}, {"order": "parallel spins", "energy_meV_per_magnetic_atom": 0}]}, "ground_state": {"method": "r²SCAN+U", "program": "dft", "energy_above_hull_meV_per_atom": 34}, "notes_on_the_results": {"notes": ["By their coarse meshes of k-points, the list's energies can be several meV off.", "Its opposed Ni moments are equal, as in an antiferromagnet, and it counts as ferrimagnetic only because no symmetry relates their sites. Spins are opposed in all of the Ni1–Ni2 pairs at 3.70 Å and in all at 3.75 Å.", "This is the lowest state found from nine collinear starts. The list's distances and energies, per Ni, are from rougher runs with fewer k-points, on the structure relaxed from parallel spins. With the two compared states relaxed and with the full k-points, this state lies 10.2 meV per Ni below parallel spins. The list leaves out further states, from −4.3 up."]}}